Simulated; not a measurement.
{"formula": "RbPuCl5", "space_group": "C2/c", "property": "band gap", "method": {"name": "HSE06, without phonons or spin–orbit coupling", "program": "dft", "known_error": "We have no test on such magnets, and in our tests on four magnetic dioxides of actinides HSE06 missed the measured gap by 0.3 eV on average."}, "notes": ["Spin–orbit coupling, which is left out, splits a partly filled f shell, and may change this gap markedly.", "The remaining notes are on the crystal's structure and ground state.", "A partly filled 5f shell has several states in r²SCAN, and a calculation can end in one that is up to 0.1 eV per atom above the lowest, with another gap and another ranking of the magnetic orders.", "r²SCAN puts the filled 5f levels of plutonium too high and the empty ones too low, so the real gap may be much wider than r²SCAN's, as it was by 1.5 to 2 eV in our tests of three dioxides.", "r²SCAN+rVV10 can choose the wrong magnetic order, or give one to a crystal that really has none."], "caution": "The crystal's structure or ground state is in some doubt; see the notes after the results.", "values": {"band_gap_eV": 2.49, "gap_type": "direct", "valence_top_at": "Γ", "conduction_bottom_at": "Γ", "least_direct_gap_eV": 2.49, "band_gap_with_spin_orbit_eV": null}, "structure": {"cell": {"a": 11.662, "b": 7.301, "c": 10.956, "beta": 114.64}, "sites": [["Rb", "4e", 0, 0.5001, 0.25], ["Pu", "4a", 0, 0, 0], ["Cl", "4e", 0, 0.0253, 0.25], ["Cl", "8f", 0.1215, 0.3022, 0.042], ["Cl", "8f", 0.1963, 0.193, 0.6169]], "relaxed_in": "r²SCAN+rVV10", "starting_structure": "a calculated one from the Alexandria database"}, "ground_state": {"method": "r²SCAN+rVV10", "program": "dft", "energy_above_hull_meV_per_atom": 56, "band_gap_eV": 0.96, "band_gap_with_spin_orbit_eV": 0.92, "magnetic_order": "ferromagnetic", "kind_of_order_is_decided_in_this_method": false}, "notes_on_the_results": {"notes": ["Both edges belong to the majority spin.", "HSE06 with spin–orbit coupling isn't set up here for magnets. The change that the coupling makes in r²SCAN+rVV10 would leave a gap of 2.45 eV, but what it does to this partly filled shell there needn't hold in HSE06.", "The remaining notes are on the crystal's structure and ground state.", "The crystal's relaxation moved far from the starting structure.", "The ground state's moments on plutonium are the spins alone, without the orbital moments that spin–orbit coupling brings. The real moments on plutonium, and their order, may be quite different, or they may vanish.", "The magnetic order is undecided, since the lowest states are too close to rank with confidence.", "The gap depends on the order: in r²SCAN+rVV10 and on the same k-points, another state, with opposed spins and no net moment, has a gap that is 0.07 eV wider."]}, "run_times": {"this_property": ["HSE06 single point with band energies, 2 runs (14 atoms, 18 k-points, bands at 4 k-points, spin-polarised): 11 min each on 16 vCPUs.", "PBEsol+U single point, 2 runs (14 atoms, 9 k-points, spin-polarised): 12 to 54 s each on 4 vCPUs (Intel Xeon).", "PBEsol+U search for the lowest filling of the orbitals (14 atoms, 9 k-points, spin-polarised, light settings): 1.9 min on 4 vCPUs (Intel Xeon).", "Together these used 6.1 vCPU-hours."]}}